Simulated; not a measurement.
{"material": "Rh6Sn4B", "space_group": "P6_3/mmc (194)", "method": "Plane-wave PAW DFT in our DFT code, on a perfect, fully ordered crystal, which may really be disordered, or stable only at another pressure or temperature. The main method, r²SCAN, relaxed it at 0 K within its space group, and searched its primitive cell for a lower electronic or magnetic state. Its Fermi surface is in r²SCAN, PBEsol, LAK (the meta-GGA of Lebeda, Aschebrock and Kümmel), HSE06 and r²SCAN with spin–orbit coupling, all from that structure and any moments, with no further search. Spin–orbit coupling is left out unless it's named. The interpolated bands were cut into sheets at a row of energies, for a thermal mean at 295 K, and Chambers's formula was summed over the electrons' semiclassical orbits on them, without magnetic breakdown. Except in any section on phonons, the scattering isn't calculated. Every state is assumed to have either the same mean free path λ or the same relaxation time, whose size then cancels from the weak-field Hall coefficient. In r²SCAN with spin–orbit coupling the sheets are the program's coarser ones, since the run with the usual ones failed. The Hall tensors for assumed scattering in r²SCAN with spin–orbit coupling, at 295 K, and any bands' parts of them, come instead from further runs, in which our own code summed the weak-field limit of Chambers's formula over the sheets' triangles, with no orbits. Those sheets were cut at the usual accuracy, though in r²SCAN with spin–orbit coupling without the program's optional refinement.", "definitions": "The Hall tensor R is that of E = (R B) × J, and is negative for electrons. Its mean is a third of its trace. The Hall density is 1/|eR|, from that mean, and counts the carriers only for a single round pocket. ρλ is the resistivity times an equal path, and its mean is that of the mean conductivity. The Hall mobility is the size of the mean R over the mean resistivity, so in an anisotropic metal it mixes directions. It's left out where the anisotropy is extreme, or puts it above the mobility for every choice of axes. The ballistic conductance is per area of the named plane. x lies along a, y in the plane of a and b, and z at right angles to both.", "tests": "Our tests, as shares of a Hall tensor's largest component (or of 0.5e-10 m³/C, if that is more), for assumed scattering: in the main method, finer meshes and sheets moved about 4,000 metals' tensors at 0 K by a median 0.3%, about one in 100 by over 10%, and the worst by 56%. Our own sum over the triangles stands in for the orbits where the usual sheets failed, where ρλ differs over tenfold between directions, or where the tensors at 0 and 295 K lie very far apart. In PBEsol, VASP with BoltzTraP2 repeated 131 cells of up to 8 atoms within a median 2.5% for equal paths and 5% for equal times, though a tenth were over about 20% off, and the worst 73%. The finer settings moved the mean transverse magnetoresistance at 100 T nm by a median 0.3% of itself and up to 20%, where it's over 0.001%. HSE06's k-mesh is twice as coarse as the others', and neither it nor the phonons' meshes were tested.", "lab_check": "Our Hall coefficients missed their lab check, which was fixed beforehand for equal paths. In 15 nonmagnetic compounds at room temperature, two of them silicides and none an aluminide, the main method's differed from the measured ones by a median 59%, with one sign wrong, and 5 of 14 elements' signs were wrong too. For equal times the compounds' differed by 57%, with no sign wrong. With the phonons' own scattering they differed by 39%, with no sign wrong, in the 14 that gave a value. Most of the measurements are of films or were read off figures, and three doubtful ones were left out. Other studies of three of our worst misses, which we looked for only afterwards, differ from those used by up to tenfold and lie nearer to ours, so these figures may overstate our errors up to twofold.", "doubts": ["Some of these results are doubtful; see the notes after them."], "with_the_phonons'_scattering": "Its phonons weren't calculated, so its stability is unchecked too.", "Hall_coefficient_at_295_K_for_assumed_scattering_1e-10_m3_C": {"r²SCAN": {"equal_mean_free_paths": {"field along a": 8.85, "field along c": 1.1, "mean": 6.26}, "equal_relaxation_times": {"field along a": 10.3, "field along c": -6.41, "mean": 4.72}}, "PBEsol": {"equal_mean_free_paths": {"field along a": 8.88, "field along c": 1.41, "mean": 6.39}, "equal_relaxation_times": {"field along a": 10.4, "field along c": -5.48, "mean": 5.14}}, "LAK": {"equal_mean_free_paths": {"field along a": 8.96, "field along c": 1.44, "mean": 6.45}, "equal_relaxation_times": {"field along a": 10.1, "field along c": -8.38, "mean": 3.96}}, "HSE06": {"equal_mean_free_paths": {"field along a": 9.24, "field along c": -0.71, "mean": 5.92}, "equal_relaxation_times": {"field along a": 10.0, "field along c": -7.82, "mean": 4.08}}, "r²SCAN with spin–orbit coupling": {"equal_mean_free_paths": {"field along a": 8.71, "field along c": 2.29, "mean": 6.58}, "equal_relaxation_times": {"field along a": 10.2, "field along c": -6.71, "mean": 4.54}}}, "its_mean_for_equal_paths": {"sign": "All 5 methods with a value have it positive, though they share that assumption.", "range_across_methods_1e-10_m3_C": 0.66, "as_percent_of_their_mean_size": 10.0}, "from_that_mean": {"r²SCAN": {"sign": "as of holes", "Hall_density_1e22_per_cm3": 0.996, "Hall_density_per_atom": 0.17, "Hall_mobility_for_each_nm_of_path_cm2_V_s": 1.79}, "PBEsol": {"sign": "as of holes", "Hall_density_1e22_per_cm3": 0.977, "Hall_density_per_atom": 0.167, "Hall_mobility_for_each_nm_of_path_cm2_V_s": 1.83}, "LAK": {"sign": "as of holes", "Hall_density_1e22_per_cm3": 0.967, "Hall_density_per_atom": 0.165, "Hall_mobility_for_each_nm_of_path_cm2_V_s": 1.81}, "HSE06": {"sign": "as of holes", "Hall_density_1e22_per_cm3": 1.05, "Hall_density_per_atom": 0.18, "Hall_mobility_for_each_nm_of_path_cm2_V_s": 1.7}, "r²SCAN with spin–orbit coupling": {"sign": "as of holes", "Hall_density_1e22_per_cm3": 0.949, "Hall_density_per_atom": 0.162, "Hall_mobility_for_each_nm_of_path_cm2_V_s": 1.85}}, "by_band_in_r²SCAN_for_equal_paths": {"about": "The bands near the Fermi level, upwards in energy, but for those with next to no part. Two that a screw axis sticks together on a face of the zone count as one.", "bands": [{"percent_of_the_conductivity": 100.0, "part_of_the_mean_Hall_coefficient_1e-10_m3_C": 6.26}]}, "magnetoresistance": {"about": "The rise of the resistivity in a field, in % and to no finer than 0.001, for equal paths. It depends only on the field times the path. A mean is over fields and currents along x, y and z. These values have no lab check.", "transverse_mean": {"r²SCAN": {"100 T nm": 1.1, "1000 T nm": 44.0}, "PBEsol": {"100 T nm": 1.1, "1000 T nm": 44.0}, "LAK": {"100 T nm": 1.1, "1000 T nm": 43.0}, "HSE06": {"100 T nm": 1.1, "1000 T nm": 43.0}, "r²SCAN with spin–orbit coupling": {"100 T nm": 2.1, "1000 T nm": 61.0}}, "longitudinal_mean": {"r²SCAN": {"100 T nm": 0.42, "1000 T nm": 14.0}, "PBEsol": {"100 T nm": 0.43, "1000 T nm": 14.0}, "LAK": {"100 T nm": 0.41, "1000 T nm": 14.0}, "HSE06": {"100 T nm": 0.43, "1000 T nm": 14.0}, "r²SCAN with spin–orbit coupling": {"100 T nm": 0.45, "1000 T nm": 12.0}}, "in_r²SCAN_at_100_T_nm": {"field along x": {"current along x": 0.59, "current along y": 1.0, "current along z": 0.81}, "field along y": {"current along x": 1.0, "current along y": 0.58, "current along z": 0.81}, "field along z": {"current along x": 1.5, "current along y": 1.5, "current along z": 0.092}}}, "Fermi_surface": {"r²SCAN": {"rho_lambda_1e-16_ohm_m2": {"along a": 49.0, "along c": 22.3, "mean": 35.0}, "mean_speed_1e5_m_s": 4.68, "ballistic_conductance_1e15_S_m2": {"(0001)": 0.29, "(10-10)": 0.176, "(11-20)": 0.177, "(10-11)": 0.188}}, "PBEsol": {"rho_lambda_1e-16_ohm_m2": {"along a": 49.3, "along c": 22.0, "mean": 34.9}, "mean_speed_1e5_m_s": 4.41, "ballistic_conductance_1e15_S_m2": {"(0001)": 0.291, "(10-10)": 0.175, "(11-20)": 0.176, "(10-11)": 0.188}}, "LAK": {"rho_lambda_1e-16_ohm_m2": {"along a": 49.3, "along c": 22.9, "mean": 35.6}, "mean_speed_1e5_m_s": 4.74, "ballistic_conductance_1e15_S_m2": {"(0001)": 0.283, "(10-10)": 0.174, "(11-20)": 0.174, "(10-11)": 0.186}}, "HSE06": {"rho_lambda_1e-16_ohm_m2": {"along a": 50.8, "along c": 21.4, "mean": 34.9}, "mean_speed_1e5_m_s": 5.62, "ballistic_conductance_1e15_S_m2": {"(0001)": 0.298, "(10-10)": 0.173, "(11-20)": 0.173, "(10-11)": 0.186}}, "r²SCAN with spin–orbit coupling": {"rho_lambda_1e-16_ohm_m2": {"along a": 48.4, "along c": 23.1, "mean": 35.5}, "mean_speed_1e5_m_s": 4.58, "ballistic_conductance_1e15_S_m2": {"(0001)": 0.282, "(10-10)": 0.176, "(11-20)": 0.176, "(10-11)": 0.187}}}, "at_0_K": {"Hall_coefficient_1e-10_m3_C": {"r²SCAN": {"equal_mean_free_paths": {"field along a": 8.08, "field along c": -0.199, "mean": 5.32}, "equal_relaxation_times": {"field along a": 10.2, "field along c": -6.74, "mean": 4.53}}}, "largest_change_of_a_component_with_finer_meshes_and_sheets_in_r²SCAN": {"equal_mean_free_paths": {"1e-10_m3_C": 0.006, "percent_of_the_largest_component": 0.1}, "equal_relaxation_times": {"1e-10_m3_C": 0.012, "percent_of_the_largest_component": 0.1}}}, "copper_calculated_likewise": {"Hall_coefficient_at_295_K_1e-10_m3_C": {"with_the_phonons'_scattering": {"r²SCAN": -0.399, "PBEsol": -0.389, "RPBE": -0.477}, "equal_mean_free_paths": {"r²SCAN": -0.357, "PBEsol": -0.358, "LAK": -0.35, "HSE06": -0.375}, "equal_relaxation_times": {"r²SCAN": -0.452, "PBEsol": -0.453, "LAK": -0.444, "HSE06": -0.472}}, "transverse_magnetoresistance_at_100_T_nm_percent": {"r²SCAN": 0.027, "PBEsol": 0.027, "LAK": 0.027, "HSE06": 0.028}}, "structure_in_r²SCAN": {"conventional_cell": {"lengths_A": [5.614, 5.614, 13.755], "angles_deg": [90.0, 90.0, 120.0]}, "primitive_vectors_A": [[5.614, 0.0, 0.0], [-2.807, 4.8619, 0.0], [0.0, 0.0, 13.755]], "fractional_sites": [["Rh", 0.1679, 0.3358, 0.0936], ["Rh", 0.6642, 0.8321, 0.0936], ["Rh", 0.1679, 0.8321, 0.0936], ["Rh", 0.8321, 0.6642, 0.5936], ["Rh", 0.3358, 0.1679, 0.5936], ["Rh", 0.8321, 0.1679, 0.5936], ["Rh", 0.3358, 0.1679, 0.9064], ["Rh", 0.8321, 0.6642, 0.9064], ["Rh", 0.8321, 0.1679, 0.9064], ["Rh", 0.6642, 0.8321, 0.4064], ["Rh", 0.1679, 0.3358, 0.4064], ["Rh", 0.1679, 0.8321, 0.4064], ["Sn", 0.0, 0.0, 0.25], ["Sn", 0.0, 0.0, 0.75], ["Sn", 0.3333, 0.6667, 0.25], ["Sn", 0.6667, 0.3333, 0.75], ["Sn", 0.3333, 0.6667, 0.5759], ["Sn", 0.6667, 0.3333, 0.0759], ["Sn", 0.6667, 0.3333, 0.4241], ["Sn", 0.3333, 0.6667, 0.9241], ["B", 0.0, 0.0, 0.0], ["B", 0.0, 0.0, 0.5]]}, "notes_on_the_results": {"doubts": ["In HSE06 the program warned of a possible lower state, with a gap or unpaired spins, though true metals can get that warning too. None was searched for.", "For a field along at least one axis, the Hall coefficient's sign depends on the scattering.", "In r²SCAN its ρλ differs 2.2-fold between directions, so a polycrystal's Hall coefficient can lie far from this mean."]}, "run_times": ["r²SCAN relaxation of the crystal, with a search for lower electronic states, in our DFT code (22 atoms): 161 s on 32 vCPUs (Intel Xeon).", "r²SCAN Fermi sheets at 295 K, with their orbits in a magnetic field, in our DFT code (22 atoms): 156 s on 16 vCPUs (AMD EPYC).", "r²SCAN Fermi sheets at 0 K, with their orbits in a magnetic field, in our DFT code, 2 runs (22 atoms): 25 to 84 s each on 16 vCPUs (AMD EPYC).", "PBEsol Fermi sheets at 295 K, with their orbits in a magnetic field, in our DFT code (22 atoms): 116 s on 16 vCPUs (Intel Xeon).", "LAK Fermi sheets at 295 K, with their orbits in a magnetic field, in our DFT code (22 atoms): 140 s on 16 vCPUs (AMD EPYC 9755).", "HSE06 Fermi sheets at 295 K, with their orbits in a magnetic field, in our DFT code (22 atoms): 153 s on 16 vCPUs (AMD EPYC).", "r²SCAN with spin–orbit coupling Fermi sheets at 295 K, with their orbits in a magnetic field, in our DFT code, in which at least one calculation stopped for want of memory: 1,844 s on 16 vCPUs (Intel Xeon).", "r²SCAN with spin–orbit coupling Fermi sheets at 295 K, with their orbits in a magnetic field, in our DFT code (22 atoms): 163 s on 16 vCPUs (Intel Xeon).", "r²SCAN with spin–orbit coupling Fermi sheets at 295 K, for the sum over their triangles, in our DFT code (22 atoms): 249 s on 16 vCPUs (AMD EPYC)."]}